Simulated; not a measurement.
{"formula": "V3Ga", "space_group": "Pm-3n", "property": "relaxed structure and ground state", "method": {"name": "HSEsol", "program": "dft", "in_general": "The crystal is relaxed with density functional theory in a plane-wave PAW code, using HSEsol, a hybrid of PBEsol with a quarter of exact exchange at short range, with spin. DFT starts from a learned potential's guess (PET-MAD or PET-OMat) where that lies near the starting structure, and from the starting structure too where the guess goes far. A few collinear magnetic orders are tried wherever a moment survives, and the relaxation keeps the starting symmetry unless such an order lowers it. All this is at 0 K, for perfectly ordered crystals, without zero-point energy, spin–orbit coupling, a Hubbard U or long-range dispersion forces. Here r²SCAN relaxes each crystal first and searches its magnetic orders. HSEsol then relaxes it again on a coarser k-mesh, and its energy is corrected to the usual mesh by the change that r²SCAN shows between the two. In HSE06, where we tested it, that leaves an error of about 2 meV per atom in an insulator, and up to 20 in a metal. Where both functionals give a crystal no moments and a gap of over 0.15 eV, and r²SCAN shows that the coarser mesh displaces its structure, that is corrected in the same way.", "caveats": ["In a magnetic alloy or element, HSEsol has several states of the d orbitals, and one of lower symmetry may lie below this one. In our tests in HSE06 one did in four of eight such metals, by 0.04 to 0.21 eV per atom. Opposed spins can themselves lower the symmetry and reach such a state, so the difference between the two orders may be off by as much.", "HSEsol keeps HSE06's screening length, which HSE06's authors chose partly by its agreement with 13 solids' measured band gaps."]}, "notes": ["In a magnetic alloy or element, HSEsol has several states of the d orbitals, and one of lower symmetry may lie below this one. In our tests in HSE06 one did in four of eight such metals, by 0.04 to 0.21 eV per atom. Opposed spins can themselves lower the symmetry and reach such a state, so the difference between the two orders may be off by as much.", "HSEsol began from r²SCAN's result, and ran on a coarser k-mesh. Its energy is corrected to the usual mesh by the change that r²SCAN shows between the two, which in a metal leaves it uncertain by 5 to 20 meV per atom."], "caution": "Some of these results are doubtful; see the notes after them.", "values": {"volume_Å3_per_atom": 14.04, "density_g_per_cm3": 6.58, "formation_energy_eV_per_atom": -0.415, "band_gap_eV": 0.0, "magnetic_order": "antiferromagnetic", "net_spin_moment_μB_per_formula_unit": 0.0, "largest_atomic_spin_moment_μB": 1.65}, "structure": {"cell": {"a": 4.825}, "sites": [["V", "6c", 0.25, 0, 0.5], ["Ga", "2a", 0, 0, 0]], "relaxed_in": "HSEsol", "starting_structure": "a calculated one from the Materials Project", "before_relaxation": {"space_group": "Pm-3n", "cell": {"a": 4.764}, "sites": [["V", "6c", 0.25, 0, 0.5], ["Ga", "2a", 0, 0, 0]]}}, "notes_on_the_results": {"notes": ["Relaxed V₃Ga: space group Pm-3n, 8 atoms in the primitive cell, 14.04 Å³ per atom, 6.58 g/cm³", "Neighbours: V has 10 V (2 at 2.41 and 8 at 2.95 Å) and 4 Ga at 2.70 Å. Ga has 12 V at 2.70 Å [icosahedron].", "Formation energy: −0.415 eV per atom, from bcc V (space group Im-3m, ferromagnetic in the lowest state that our search found in HSEsol, unlike the real metal) and α-Ga (space group Cmce).", "Magnetism: antiferromagnetic, with no net moment. Spins are opposed in all of the V–V pairs at 2.41 Å and in half at 2.95 Å. The spins form alternating (111) layers, 1.4 Å apart. The moments within atomic spheres, whose radii are about 0.4 of each atom's shortest bond and so grow with it, are V ±1.65 μB. r²SCAN searched the magnetic orders from 12 collinear starts, and its best with opposed spins was then relaxed in HSEsol, as were parallel spins. In HSEsol it lies 219 meV per V below them, give or take 27 on these k-meshes. In r²SCAN itself, the best order with opposed spins lies 24 meV per V below parallel spins.", "This order shifts atoms by up to 0.03 Å, which is averaged out in the structure above.", "r²SCAN had relaxed the crystal to 13.95 Å³ per atom.", "Band gap (HSEsol): none, so it is a metal."]}, "run_times": {"this_calculation": ["r²SCAN single point, 14 runs (8 atoms): from 4 s (108 k-points, spin-polarised) to 15 s (500 k-points, spin-polarised, light settings) on 4 vCPUs (AMD EPYC), summing to 2.0 min.", "r²SCAN single point, 7 runs (spin-polarised): from 7 s (16 atoms, 6×6×6 k-mesh, light settings) to 14 s (16 atoms, 250 k-points, light settings) on 16 vCPUs (AMD EPYC), summing to 75 s.", "r²SCAN relaxation, 3 runs (8 atoms, 500 k-points, spin-polarised): from 7 s (4 steps) to 21 s (8 steps) on 16 vCPUs (AMD EPYC), summing to 35 s.", "r²SCAN single point, 3 runs (8 atoms, 500 k-points, spin-polarised, light settings): 38 s to 2.0 min each on 4 vCPUs (AMD EPYC), summing to 3.7 min.", "r²SCAN single point, 2 runs (spin-polarised): 78 s (8 atoms, 500 k-points, light settings) and 1.8 min (16 atoms, 432 k-points) on 16 vCPUs (AMD EPYC).", "r²SCAN relaxation (16 atoms, 180 k-points, spin-polarised, 6 steps): 3.6 min on 16 vCPUs (AMD EPYC).", "HSEsol single point, 4 runs (8 atoms, 108 k-points, spin-polarised): 56 s to 8.6 min each on 16 vCPUs, summing to 13 min.", "HSEsol relaxation, 2 runs (8 atoms, 108 k-points, spin-polarised): 2.0 min (4 steps) and 8.1 min (5 steps) on 16 vCPUs (AMD EPYC).", "Together these used 8.8 vCPU-hours."]}}